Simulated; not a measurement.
{"formula": "Y3Ag4Zn2", "space_group": "C2/m", "property": "optical response and colour of a metal", "method": {"name": "r²SCAN", "program": "dft", "known_error": "In our tests on 21 metals, its reflectance near 633 nm missed the measured one by 4 percentage points in the median, but by 19 to 28 in copper, TiN and AuAl₂, and in an earlier test by 38 in VN."}, "notes": ["The spectrum is that of independent particles, without local fields or spin–orbit coupling. The free electrons' damping isn't calculated, but taken as 0.1 eV. The transitions between bands are smeared by 0.1 eV, and their lifetimes, which would smooth peaks and dips, are left out.", "A reflectance is a flat surface's at normal incidence, and the colour is that of its mirror reflection in daylight. They and ε are means over polarisations. The film is free-standing and has that mean ε, and the sunlight is AM1.5G. The sphere is far smaller than the wavelength, and a value for a range is a mean over photon energy.", "r²SCAN puts the filled d bands of Ag too high, so any transitions from them begin too low, in a true metal by some tenths of an eV.", "The lowest plasmon is taken as the first energy at which ε₁ rises through zero with an ε₂ under 2, or under 5 if that zero is sharp. The strongest peak of energy loss can lie far higher. Over 8 eV ε₁ often grazes zero, so the plasmon can be many eV wide, and another zero could have counted. Its energy hasn't been tested against measurement."], "structure": {"cell": {"a": 10.479, "b": 4.634, "c": 8.726, "beta": 115.66}, "sites": [["Y", "2a", 0, 0, 0], ["Y", "4i", 0.3439, 0, 0.3229], ["Ag", "4i", 0.0737, 0, 0.3984], ["Ag", "4i", 0.2784, 0, 0.9342], ["Zn", "4i", 0.3673, 0, 0.6974]], "relaxed_in": "r²SCAN", "starting_structure": "a calculated one from the Alexandria database"}, "values": {"unscreened_plasma_energy_of_free_electrons_eV": 4.05, "least_unscreened_plasma_energy_over_polarisations_eV": 3.39, "polarisation_of_plasmon_and_onset": "in the direction in which the crystal conducts best", "lowest_plasmon_eV": 11.85, "interband_onset_eV": null, "reflectance_percent": {"450 nm": 46, "550 nm": 68, "633 nm": 72, "650 nm": 72}, "permittivity_at_633_nm": {"ε1": -12, "ε2": 10}, "interband_ε2": {"0.5 eV": 104, "0.75 eV": 60, "1 eV": 39, "1.25 eV": 23, "1.5 eV": 18, "2 eV": 9.8, "3 eV": 6.2, "5 eV": 5.6}, "plasmonic_quality_−ε1/ε2_at_633_nm": 1.1, "colour_CIELAB": {"L*": 85, "a*": -3, "b*": 18, "C*": 18}, "sunlight_absorbed_by_an_opaque_piece_percent": 30, "daylight_through_a_10_nm_film_percent": 42, "width_of_hyperbolic_range_eV": 0.0, "absorption_of_a_small_sphere_in_water_um2_per_um3": {"400 to 700 nm": 34, "700 to 1350 nm": 4.0}, "mean_interband_ε2_from_800_to_2500_nm": 44}, "ground_state": {"method": "r²SCAN", "program": "dft", "energy_above_hull_meV_per_atom": 44, "magnetic_order": "none"}, "notes_on_the_results": {"notes": ["The free electrons' plasma energy is 4.05 eV (4.6 along b, 4.0 at 20° from c and 3.4 at 45° from a). The plasmon is given for light polarised in the direction in which the crystal conducts best. That polarisation's ε₁ first rises through zero at 3.33 eV, but with an ε₂ of 5.3 that is too damped to count as a plasmon. The lowest zero that is sharp, or has little loss, is the plasmon at 11.85 eV.", "Up to 8 eV, the mean ε₂ of the transitions between bands has a local peak of 7.2 at 5.7 eV. For light polarised in the direction in which the crystal conducts best, the ε₂ of the transitions between bands is already over 1 at 0.3 eV, the lowest energy that is looked at, so no onset is given. A clear window, in which it stays under 1 just above the plasmon, is looked for only where the plasmon lies under 5 eV.", "At 633 nm, depending on the polarisation, the reflectance runs from 68 to 76%, a contrast of 7 points by the unrounded values.", "Between 0.5 and 5 eV, a small sphere of it in water absorbs with its most prominent peak at 4.30 eV, where its cross-section for each volume is 67 μm² per μm³ and ε is −1.1 + 4.1i for the polarisation that absorbs most. The sphere's plasmon needs ε₁ near −3.5 and a small ε₂.", "From 3.30 eV to 5.68 eV, ε₁ is negative for one polarisation and positive for another. But to count as hyperbolic it has to be larger in size than ε₂ in both, and no such range is 0.05 eV wide. Within that stretch it comes nearest at 3.60 eV, where ε is −3.6 + 5.4i at 41° from a and 1.1 + 5.6i along b."]}, "run_times": {"this_property": ["r²SCAN single point with independent-particle optics (9 atoms, 375 k-points, 138 bands, k·p interpolation between the k-points): 46 s on 16 vCPUs (Intel Xeon)."]}}